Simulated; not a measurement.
{"formula": "Ba2CaOsO6", "space_group": "Fm-3m", "property": "surface energy and work function", "of": {"face": "(1 1 1)", "terminations": ["Ba, with 3 O at 0.10 Å beneath it as cut", "Ca, with Ba at 1.21 Å beneath it as cut"]}, "method": {"name": "r²SCAN on a slab", "program": "dft", "known_error": "In our r²SCAN tests on four faces of Fe and Ni, work functions were 0.25 to 1.0 eV too low, and Fe's mean surface energy matched measurement; other magnets' are untested."}, "notes": ["The slab was started in the crystal's magnetic order, and no other was tried at the face.", "The surface stress is rough: in our test on one face of a metal, it went from 0.8 to 1.9 N/m with the mesh and the thickness.", "The moments are sizes, for each element's outermost atoms, however deep those lie. Each is within a sphere whose radius is about 0.4 of its atom's shortest bond, so a change in that bond at the face changes the value by that alone.", "The cut breaks 19.8 Ba–O (2.96 Å) and 9.9 Ca–O (2.26 Å) bonds per nm², for the two new faces together.", "The slab's two sides differ, so its energy and stress are their means, and any pair of numbers is in the order of the terminations.", "The slab is bare and stoichiometric. A learned potential (PET-OMat) chose its cut and starting positions, from which r²SCAN relaxed it, with its middle held. A reconstruction may have been missed, and no other thickness was tried.", "The values leave out spin–orbit coupling.", "The remaining notes are on the crystal's structure and ground state.", "Without a U, r²SCAN can turn an insulating oxide or halide with moments into a metal.", "The magnetic orders were compared without spin–orbit coupling, which is strong on Os, and can change which is lowest.", "r²SCAN can give a metal moments that are too large, or that the real one lacks, and can choose the wrong order."], "caution": "Some of these results are doubtful; see the notes after them.", "values": {"mean_surface_energy_J_per_m2": 1.19, "work_function_eV": [3.32, 1.57], "mean_tensile_surface_stress_averaged_over_directions_N_per_m": 1.2, "outer_atoms_move_out_from_slab_middle_A": [{"Ba": -0.15}, {"Ca": -0.13}], "moment_within_spheres_of_topmost_atoms_μB": [{"Os": 0.01}, {"Os": 1.29}], "their_moment_within_spheres_in_the_crystal_μB": [{"Os": 0.9}, {"Os": 0.9}]}, "structure": {"cell": {"a": 8.365}, "sites": [["Ba", "8c", 0.25, 0.25, 0.25], ["Ca", "4a", 0, 0, 0], ["Os", "4b", 0.5, 0.5, 0.5], ["O", "24e", 0.2705, 0, 0]], "relaxed_in": "r²SCAN", "starting_structure": "a measured one from the Crystallography Open Database", "slab": {"atoms": 30, "thickness_A": 14.5, "surface_cell": {"a": 5.91, "b": 5.91, "gamma": 120.0}}}, "ground_state": {"method": "r²SCAN", "program": "dft", "energy_above_hull_meV_per_atom": 0, "magnetic_order": "ferromagnetic", "kind_of_order_is_decided_in_this_method": false}, "notes_on_the_results": {"notes": ["Those differ slightly, which adds to the error of any difference between the runs, and can by itself fail a check.", "The final run lies 0.02 J/m² above the end of the relaxation, so it may be in another state of its spins or orbitals, in which the atoms weren't relaxed.", "The final run leaves forces of up to 0.16 eV/Å, so the moves are rough.", "Another cut of this face gives 1.13 J/m².", "The remaining notes are on the crystal's structure and ground state.", "The magnetic order is undecided, since the lowest states are too close to rank with confidence.", "The Os ions lie on a symmetry axis and, by a rough count from the net moment, may have their d level partly filled. Uniform strains that split it led to no clearly lower state, but no run started from a Jahn–Teller distortion that alternates from ion to ion. So r²SCAN could have missed a gap that needs such a distortion, or an order of the orbitals or charges."]}, "run_times": {"this_property": ["The learned potential PET-OMat, first guess at the structure, which DFT may not use (10 atoms): 9 s on 4 vCPUs (AMD EPYC).", "The learned potential PET-OMat, screening and relaxations of candidate slabs, 3 runs (at most 96 atoms): from 59 s (1 face) to 3.0 min (7 faces) on 16 vCPUs (AMD EPYC), summing to 6.3 min.", "r²SCAN relaxation in a fixed cell, 4 runs (spin-polarised, cell with vacuum): from 33 s (30 atoms, 49 k-points, 4 steps) to 4.4 min (60 atoms, 28 k-points, 6 steps) on 16 vCPUs, summing to 8.8 min.", "r²SCAN single point, 9 runs (spin-polarised): from 26 s (10 atoms, 1,400 k-points) to 3.2 min (60 atoms, 60 k-points, cell with vacuum) on 16 vCPUs, summing to 14 min.", "r²SCAN relaxation in a fixed cell (30 atoms, 49 k-points, spin-polarised, cell with vacuum, 6 steps): 4.6 min on 16 vCPUs (AMD EPYC).", "r²SCAN single point (30 atoms, 100 k-points, spin-polarised, cell with vacuum): 3.4 min on 16 vCPUs (AMD EPYC).", "Together these used 10 vCPU-hours.", "These runs were for 5 cuts of its faces together."]}}